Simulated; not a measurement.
{"formula": "NaMn(CO3)(PO4)", "space_group": "P2_1", "property": "magnetic ground state among collinear orders", "method": {"name": "r²SCAN+U (U = 1.7 eV on Mn)", "program": "dft", "known_error": "On oxides and halides with a U in our tests, it told rightly whether a magnet has a net moment or is an antiferromagnet in 158 of 184, missed measured ordered moments by 0.3 μB on average, and gave an order to 10 of 11 that really have none. Its competing phases and elements may have used any of our builds. Put on one zero, their energies agreed within 0.13 meV per atom in nine of ten, but about one magnetic run in fifty ended in another state."}, "notes": ["The moments are spins alone, and a site's is that within a sphere whose radius is about 0.4 of its atom's shortest bond.", "A label such as O1 counts that element's sites, in the structure's order.", "In our tests on oxides, the gap in r²SCAN with a U missed measured ones by 0.5 eV on average, and was about as often too wide as too narrow."], "caution": "Some of these results are doubtful; see the notes after them.", "values": {"magnetic_order": "antiferromagnetic", "kind_of_order_is_decided_in_this_method": true, "net_moment_μB_per_formula_unit": 0.0, "site_moments_μB": {"Mn": [2.7, -2.7], "O1": [0.06, -0.06], "O7": [0.06, -0.06]}, "list_of_orders": [{"order": "the ground state's order (spins opposed in half of the Mn–Mn pairs at 4.75 Å, half at 5.02 Å, none at 5.07 Å and half at 7.38 Å)", "energy_meV_per_magnetic_atom": -4.6}, {"order": "spins opposed in half of the Mn–Mn pairs at 4.75 Å, half at 5.02 Å, all at 5.07 Å and half at 7.38 Å", "energy_meV_per_magnetic_atom": -4.1}, {"order": "spins opposed in all of the Mn–Mn pairs at 4.75 Å, all at 5.02 Å, none at 5.07 Å and all at 7.38 Å", "energy_meV_per_magnetic_atom": -3.7}, {"order": "spins opposed in all of the Mn–Mn pairs at 4.75 Å, all at 5.02 Å, none at 5.07 Å and none at 7.38 Å", "energy_meV_per_magnetic_atom": -3.7}, {"order": "parallel spins", "energy_meV_per_magnetic_atom": 0}]}, "structure": {"cell": {"a": 5.067, "b": 6.144, "c": 9.048, "beta": 88.14}, "sites": [["Na", "2a", 0.1951, 0, 0.2806], ["Mn", "2a", 0.2332, 0.1901, 0.8442], ["C", "2a", 0.3478, 0.1905, 0.5899], ["P", "2a", 0.2893, 0.6953, 0.9346], ["O", "2a", 0.105, 0.1966, 0.6472], ["O", "2a", 0.1224, 0.7018, 0.0778], ["O", "2a", 0.2238, 0.4994, 0.8363], ["O", "2a", 0.2299, 0.8881, 0.8336], ["O", "2a", 0.4079, 0.1784, 0.4592], ["O", "2a", 0.4154, 0.1873, 0.0275], ["O", "2a", 0.5153, 0.1969, 0.6991]], "relaxed_in": "r²SCAN+U (U = 1.7 eV on Mn)", "starting_structure": "a calculated one from the Materials Project"}, "ground_state": {"method": "r²SCAN+U", "program": "dft", "energy_above_hull_meV_per_atom": 13}, "notes_on_the_results": {"notes": ["By their coarse meshes of k-points, the list's energies can be several meV off.", "The crystal's relaxation moved far from the starting structure.", "Another structure of this formula, one from the Materials Project in space group P-1, lies 6 meV per atom below the crystal.", "Spins are opposed in half of the Mn–Mn pairs at 4.75 Å and in half at 5.02 Å. The spins form alternating (012) layers, 3.6 Å apart.", "This is the lowest state found from 11 collinear starts. The list's distances and energies, per Mn, are from rougher runs with fewer k-points, on the structure relaxed from parallel spins. With the full k-points, and relaxed only where that promised a gain, this state lies 4.3 meV per Mn below parallel spins. Relaxing this order promised next to no gain, so its structure is the one to which the parallel start relaxed. In rougher runs, whose k-points may differ, another magnetic order lies only 0.9 meV per Mn above the one that is given, and has a gap in r²SCAN+U that is about 0.3 eV narrower. The list leaves out further states, from −1.9 up."]}}